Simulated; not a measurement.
{"formula": "AgSnH2F8", "space_group": "P-1", "property": "band gap", "method": {"name": "HSE06, without phonons or spin–orbit coupling, but for the values that name the coupling", "program": "dft", "known_error": "We have no test on such magnets, and in our tests on 44 magnetic insulators of 3d metals HSE06 missed the measured gap by 0.7 eV on average."}, "notes": ["Whether the gap is direct is judged in the zone of the magnetic cell, which is twice as large as the crystal's primitive cell and folds its bands.", "That is with the moments along c, and is only an estimate, since a magnet's band edges may be other states in the two methods.", "The remaining notes are on the crystal's structure and ground state.", "r²SCAN+rVV10 can choose the wrong magnetic order, or give one to a crystal that really has none."], "structure": {"cell": {"a": 4.553, "b": 4.721, "c": 6.919, "alpha": 99.24, "beta": 91.22, "gamma": 102.41}, "sites": [["Ag", "1a", 0, 0, 0], ["Sn", "1b", 0, 0, 0.5], ["H", "2i", 0.2795, 0.5412, 0.8412], ["F", "2i", 0.2081, 0.1753, 0.2746], ["F", "2i", 0.2417, 0.2778, 0.7298], ["F", "2i", 0.2681, 0.7423, 0.5065], ["F", "2i", 0.3081, 0.7088, 0.9567]], "relaxed_in": "r²SCAN+rVV10", "starting_structure": "a calculated one from the Alexandria database"}, "values": {"band_gap_eV": 3.18, "gap_type": "indirect", "least_direct_gap_eV": 3.23, "band_gap_with_spin_orbit_eV": 3.16, "sizes_of_the_largest_moments_within_atomic_spheres_μB": {"Ag": 0.64}}, "ground_state": {"method": "r²SCAN+rVV10", "program": "dft", "energy_above_hull_meV_per_atom": 57, "band_gap_eV": 1.38, "band_gap_with_spin_orbit_eV": 1.36, "magnetic_order": "antiferromagnetic"}, "notes_on_the_results": {"notes": ["The gap with spin–orbit coupling is HSE06's, less the 0.02 eV that the coupling takes from the gap in r²SCAN+rVV10 on this structure."]}, "run_times": {"this_property": ["HSE06 single point with band energies (24 atoms, 45 k-points, bands at 7 k-points, spin-polarised): 82 s on 16 vCPUs (Intel Xeon)."]}}